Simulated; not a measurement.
{"formula": "Na2FeReO6", "space_group": "R-3", "property": "magnetic ground state among collinear orders", "method": {"name": "r²SCAN+U (U = 2.5 eV on Fe)", "program": "dft", "known_error": "On oxides and halides with a U in our tests, it told rightly whether a magnet has a net moment or is an antiferromagnet in 158 of 184, missed measured ordered moments by 0.3 μB on average, and gave an order to 10 of 11 that really have none. Its competing phases and elements may have used any of our builds. Put on one zero, their energies agreed within 0.13 meV per atom in nine of ten, but about one magnetic run in fifty ended in another state."}, "notes": ["The moments are spins alone, and a site's is that within a sphere whose radius is about 0.4 of its atom's shortest bond.", "The values with spin–orbit coupling rest on a further run, with no atom moved and the spins started along c. All the others leave it out.", "In our tests on oxides, the gap in r²SCAN with a U missed measured ones by 0.5 eV on average, and was about as often too wide as too narrow."], "caution": "Some of these results are doubtful; see the notes after them.", "values": {"magnetic_order": "antiferromagnetic", "kind_of_order_is_decided_in_this_method": true, "net_moment_μB_per_formula_unit": 0.0, "site_moments_μB": {"Fe": [4.0, -4.0], "O": [0.07, -0.07]}, "with_spin_orbit": {"sizes_of_spin_moments_μB": {"Fe": 4.0}}, "without_it_on_the_same_k_points": {"sizes_of_spin_moments_μB": {"Fe": 4.0}}, "list_of_orders": [{"order": "the ground state's order (spins opposed in half of the Fe–Fe pairs at 5.39 Å)", "energy_meV_per_magnetic_atom": -43}, {"order": "spins opposed in 2/3 of the Fe–Fe pairs at 5.39 Å", "energy_meV_per_magnetic_atom": -18.5}, {"order": "parallel spins", "energy_meV_per_magnetic_atom": 0}, {"order": "no moments", "energy_meV_per_magnetic_atom": 2591}]}, "structure": {"cell": {"a": 5.381, "c": 13.214}, "sites": [["Na", "6c", 0, 0, 0.2512], ["Fe", "3a", 0, 0, 0], ["Re", "3b", 0, 0, 0.5], ["O", "18f", 0.0133, 0.4427, 0.2477]], "relaxed_in": "r²SCAN+U (U = 2.5 eV on Fe)", "starting_structure": "a calculated one from the Alexandria database"}, "ground_state": {"method": "r²SCAN+U", "program": "dft", "energy_above_hull_meV_per_atom": 60}, "notes_on_the_results": {"notes": ["By their coarse meshes of k-points, the list's energies can be several meV off.", "Spins are opposed in half of the Fe–Fe pairs at 5.39 Å and in all at 7.62 Å. The spins form alternating (101) layers, 4.4 Å apart.", "This is the lowest state found from five collinear starts. The list's distances and energies, per Fe, are from rougher runs with fewer k-points, on the structure relaxed from parallel spins. With the full k-points, and relaxed only where that promised a gain, this state lies 43 meV per Fe below parallel spins. Relaxing this order promised next to no gain, so its structure is the one to which the parallel start relaxed. In the list, the state at +2591 is a metal."]}}